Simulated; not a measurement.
{"formula": "ZnInGaO4", "space_group": "R3m", "property": "point defect", "of": {"defect": "Ir on Zn's site"}, "method": {"name": "r²SCAN supercell at one k-point, searched from several starting structures in PBEsol, relaxed in VASP, given its energies by single points in our DFT code, corrected for its size, and set against HSE06's band edges, with VASP's changes of energy in a larger supercell of 175 atoms", "program": "VASP 6.6.1 for the supercells' structures, with our DFT code for their energies, our DFT code for the band edges and the permittivity, and pydefect 0.10.1 for the correction", "known_error": "Twenty-nine levels of Ti to Cu, nearly all in tetrahedral semiconductors, were 0.2 eV from measured ones on average, but both in gaps of over 3.5 eV were 0.8 too high; formation energies were 0.5 eV off for Schottky and Frenkel pairs, nearly all in halides, and a like calculation of neutral oxygen vacancies was 0.8 eV off; those tests had no larger supercell and no 4d or 5d guest. All those tests but the oxygen vacancies' had VASP's energies for the supercells, and not our DFT code's. The cells weren't relaxed again in our DFT code, which would usually change the energies only slightly. A capture's relaxation and emission peak are more sensitive to that."}, "notes": ["Charges from +3 to −1 were calculated, in a supercell of 63 atoms whose images lie 9.9 Å apart. There, at one mean-value k-point, away from Γ, VASP relaxed 25 defect structures with PBEsol, and then, with r²SCAN, the best at each charge that the defect held. A relaxation stops, often at its first step in the second functional, once it is predicted to gain under 4 meV more in the first or 8 meV in the second, and that gain is counted. One that runs out of steps may have up to 50 meV left. The size correction (after Kumagai and Oba) uses a static permittivity of 9.4 to 13.0 by axis.", "Where Ir has a partly filled d or f shell, its levels are less sure, since r²SCAN misplaces such a shell.", "Spin–orbit coupling is left out, though it is strong in the 5d shell of Ir, so any level or spin that involves that shell is less sure.", "The remaining notes are on the crystal's structure and ground state.", "The gap of an oxide of Zn, Cd, In or tetravalent Sn in r²SCAN is often half the real one."], "caution": "Some of these results are doubtful; see the notes after them.", "values": {"host_band_gap_eV": 3.01, "stable_charges": [3, 2, 1, 0], "further_charges_may_be_stable": true, "transition_levels": [{"charges": "+3/+2", "above_valence_band_eV": 1.51, "below_conduction_band_eV": 1.5}, {"charges": "+2/+1", "above_valence_band_eV": 2.09, "below_conduction_band_eV": 0.92}, {"charges": "+1/0", "above_valence_band_eV": null, "below_conduction_band_eV": null}], "formation_energy_with_fermi_level_at_valence_band_top_eV": {"+3": -3.24, "+2": -1.73, "+1": 0.35, "0": null}, "formation_energy_with_fermi_level_in_mid_gap_eV": null, "growth_for_these_energies": {"favours_the_defect": "most", "chemical_potentials_from_elements_at_0_K_eV": {"Ir": 0.0, "Zn": -1.85}, "in_equilibrium_with": ["the phases into which the crystal would decompose, in its place", "elemental Ir", "solid ZnO from the Materials Project", "solid IrO₂ from the Materials Project"]}, "unpaired_electrons": {"+3": 0, "+2": 1, "+1": 2}, "capture_of_a_carrier": {"charge_before": 2, "captures": "hole", "zero_phonon_line_eV": 1.51, "relaxation_energy_eV": 0.93, "mean_phonon_energy_meV": 55, "huang_rhys_factor": 16.8, "classical_barrier_to_nonradiative_capture_eV": 0.09, "emission_peak_if_radiative_eV": null, "emission_width_at_300_K_eV": null}}, "structure": {"cell": {"a": 3.311, "c": 25.764}, "sites": [["Zn", "3a", 0, 0, 0], ["In", "3a", 0, 0, 0.2157], ["Ga", "3a", 0, 0, 0.4316], ["O", "3a", 0, 0, 0.0977], ["O", "3a", 0, 0, 0.3553], ["O", "3a", 0, 0, 0.5074], ["O", "3a", 0, 0, 0.9235]], "relaxed_in": "r²SCAN", "starting_structure": "a calculated one from the Materials Project"}, "ground_state": {"method": "r²SCAN", "program": "our DFT code", "energy_above_hull_meV_per_atom": 22, "magnetic_order": "none"}, "notes_on_the_results": {"notes": ["Aligned by the mean electrostatic potential, HSE06's valence-band top lies 0.96 eV below r²SCAN's, and its conduction-band bottom 0.29 eV above r²SCAN's, whose gap is 1.76 eV with the supercell's settings. Unless it is said below, a deep level stays put while those edges move, so its depth changes by that edge's shift.", "The formation energies and levels are from single points in our DFT code with r²SCAN, at the same k-point, on the structures that VASP relaxed: the perfect cell's and the defect's at charges of +3, +2, +1, 0 and −1. The elements' energies are our DFT code's too, as the chemical potentials are. The structures, the spins, the orbitals that decide which states count, the band masses, the changes in the larger supercell and the relaxation that follows a capture are VASP's. So are r²SCAN's own gap and band edges above, and the energy by which the perfect crystal traps a carrier, which therefore compares only roughly with the energies here.", "With r²SCAN, VASP also relaxed the states that are stable or nearly so in a larger supercell, of 175 atoms whose images lie 12.8 Å apart, and corrected them likewise. That changed their energies by −0.18 eV at +3, −0.08 eV at +2, −0.03 eV at +1 and −0.04 eV at 0. The results include those changes, while the structures, the relaxation that follows a capture and any other state's energy are the first cell's. Counting from the valence-band top, the first cell alone gave (+3/+2) at 1.40 eV; (+2/+1) at 2.04 eV; (+1/0) not settled. A still larger cell might move (+3/+2) by up to as much again, either way.", "The level (+1/0) isn't given: a further electron may well be held like the one before it, but this method can't show how deeply. It isn't known whether the defect can turn negative.", "At a charge of +1, with two unpaired electrons and 73% of the atoms' spin on one Ir, it has 5 O at 2.03 to 2.17 Å, where Zn had 4 O at 1.99 Å. At a charge of +2, with one unpaired electron and 66% of the atoms' spin on one Ir, it has 5 O at 1.94 to 2.08 Å, where Zn had 4 O at 1.99 Å. At a charge of +3, it has 5 O at 1.86 to 2.08 Å, where Zn had 4 O at 1.99 Å.", "These energies put the crystal 22 meV per atom above its competing phases of other formulas, which is within the functional's error, so it is taken as level with them, which narrows the chemical potentials' range or fixes them.", "At a charge of +2 the defect can capture a hole from the valence-band top, which frees 1.51 eV. The atoms then move, by 3.2 amu^½ Å in mass-weighted distance, and give 0.93 eV to phonons, so the emission peaks at 0.58 eV. Of that relaxation, 0.29 eV is the correction for the cell's size, mostly for the ions' polarisation beyond it. The motion and its forces are only those within the cell. By the forces that set off that motion, the phonons' mean energy is 55 meV, and so the Huang–Rhys factor is 17. That makes the band 0.53 eV wide at half its height in the cold, and 0.60 eV at 300 K. The two states' parabolas cross 0.09 eV up, which is the classical barrier to capture without light. Any error in HSE06's gap passes into these energies. Stiff modes rule the phonons' mean energy, so the Huang–Rhys factor is a lower bound. This isn't the light of a transition within Ir's own d or f shells, which wasn't calculated. By these energies so much of what the capture frees goes to phonons that it would hardly give light, so its peak and width are only for information. The hole is taken from its band's edge, though by this method it first traps itself in this crystal, by perhaps 0.25 eV, which would lower the zero-phonon line by as much. In our tests in GaN, this method's emission peaks were 0.15 to 0.9 eV too low.", "These further numbers aren't settled. By r²SCAN's own states, at +3, +2, +1, 0 and −1, (+1/0) lies 0.21 eV inside the conduction band.", "These numbers aren't settled, and are only for information. With the Fermi level at the valence-band top, the formation energy came out at 3.33 eV or less at a charge of 0. A bound isn't a run's energy, but that of the next charge with a weakly bound carrier added. In mid-gap the formation energy came out at 1.27 eV.", "With the Fermi level at the valence-band top, the formation energy is 7.28 eV at a charge of −1. By these runs that charge is never stable, and in a larger cell the defect may not keep it.", "O₂ is taken as no richer than at 1000 K and 1 bar, and all else is at 0 K. With the Fermi level less than 1.08 eV above the valence-band top its energy is below zero, so it would form until it had pushed the Fermi level back.", "The size correction reaches 2.2 eV in the first supercell, so the energy at a charge of +3 is less sure. No charge more positive than +3 was calculated, though it may reach one, so a level may be missing, and the formation energy too high. Each charge's spin was chosen at a k-point that splits degenerate levels, and in PBEsol unless another came close there, so a higher one may be the true one. Only the nearest neighbours are listed, so longer bonds may be left out. HSE06 often makes so wide a gap too narrow, by a few tenths of an eV or, in the widest, by over 2 eV, so levels may lie further from one edge or both than is given, and one just inside the true gap may be missed. The edges' error also passes into the formation energies of charged states, and of those with a shallow or localised carrier.", "The functionals r²SCAN, HSE06 and DD-RSH-CAM agree that this defect can turn positive (a donor level), and that it is stable at a charge of +3, +2, +1 and 0. A level counts here however deep it is, and needn't dope the crystal. Further charges may be stable in each. Of the levels that can be compared, (+3/+2) differs most: r²SCAN, HSE06 and DD-RSH-CAM put it 50%, 39% and 43% of the way up their gaps, and differ by 11% of the gap. Levels that aren't settled in r²SCAN or HSE06 are left out of this comparison, and the functionals may differ more on those. These results aren't independent: each hybrid starts from r²SCAN's structures and spins and tries no other charge, and r²SCAN takes HSE06's band edges. The programs differ too, since r²SCAN's energies are our DFT code's and a hybrid's are VASP's, which can account for part of any disagreement. In r²SCAN, the two programs put this defect's levels up to 0.15 eV apart, or 5.0% of the gap."]}, "run_times": {"this_property": ["Our DFT code, r²SCAN single point, 7 runs: from 4 s (7 atoms, 121 k-points) to 1.8 min (63 atoms, 1 k-point, spin-polarised) on 4 vCPUs, summing to 5.7 min.", "Our DFT code, HSE06 single point with band energies (7 atoms, 121 k-points, bands at 3 k-points): 31 s on 16 vCPUs (AMD EPYC).", "Our DFT code, r²SCAN single point with band energies (7 atoms, 432 k-points, bands at 4 k-points): 5 s on 4 vCPUs (AMD EPYC).", "Our DFT code, r²SCAN DFPT Γ-point phonons, permittivity and Born charges with their ground state (7 atoms, 256 k-points, further k-points of its own for the field's response): 15 s on 16 vCPUs (AMD EPYC).", "pydefect, finite-size charge corrections, 32 runs: 2 to 4 s each on 4 vCPUs, summing to 69 s.", "Its runs, timed or not, include those on the perfect crystal, and any on an element, but not those behind its hull of competing phases."]}}